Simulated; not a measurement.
{"formula": "In(NO3)3", "space_group": "Cc", "property": "point defect", "of": {"defect": "Mg on In's site"}, "method": {"name": "DD-RSH-CAM supercell at one k-point, with the atoms held where r²SCAN left them after a search in PBEsol, and corrected for its size", "program": "VASP 6.6.1, with our DFT code for the band gap and the permittivities, and pydefect 0.10.1 for the correction", "known_error": "Four deep acceptors' levels were 0.4 to 1.2 eV deeper than measured."}, "notes": ["Charges from +1 to −1 were calculated, in a supercell of 104 atoms whose images lie 11.7 Å apart. There, at one mean-value k-point, away from Γ, VASP relaxed eight defect structures with PBEsol, and then, with r²SCAN, the best at each charge that the defect held. A relaxation stops, often at its first step in the second functional, once it is predicted to gain under 4 meV more in the first or 8 meV in the second, and that gain is counted. One that runs out of steps may have up to 50 meV left. The size correction (after Kumagai and Oba) uses a static permittivity of 4.3 to 5.6 by axis.", "Only the nearest neighbours are listed, so longer bonds may be left out.", "In our tests on nine oxides of Zn, Cd or main-group metals, DD-RSH-CAM's gap was always wider than the measured one, by 0.7 eV on average. So this gap may be too wide, and levels may lie nearer one edge or both than is given.", "The remaining notes are on the crystal's structure and ground state.", "The gap in r²SCAN is typically 20 to 30% too narrow, by our tests."], "caution": "Some of these results are doubtful; see the notes after them.", "structure": {"cell": {"a": 13.713, "b": 7.641, "c": 8.842, "beta": 122.23}, "sites": [["In", "4a", 0, 0.2292, 0], ["N", "4a", 0.0294, 0.4918, 0.7616], ["N", "4a", 0.2309, 0.162, 0.1845], ["N", "4a", 0.4321, 0.4388, 0.6996], ["O", "4a", 0.0424, 0.3321, 0.8116], ["O", "4a", 0.0559, 0.3864, 0.3635], ["O", "4a", 0.1615, 0.0593, 0.0649], ["O", "4a", 0.1908, 0.2958, 0.2156], ["O", "4a", 0.3361, 0.1312, 0.2678], ["O", "4a", 0.3648, 0.3312, 0.5858], ["O", "4a", 0.4074, 0.5103, 0.8023], ["O", "4a", 0.4879, 0.0118, 0.5952], ["O", "4a", 0.5246, 0.4723, 0.7075]], "relaxed_in": "r²SCAN", "starting_structure": "a calculated one from the Alexandria database"}, "values": {"host_band_gap_eV": 9.11, "stable_charges": [0, -1], "further_charges_may_be_stable": true, "transition_levels": [{"charges": "0/-1", "above_valence_band_eV": 2.69, "below_conduction_band_eV": 6.43}]}, "ground_state": {"method": "r²SCAN", "program": "our DFT code", "energy_above_hull_meV_per_atom": 0, "magnetic_order": "none"}, "notes_on_the_results": {"notes": ["VASP then ran DD-RSH-CAM on three of the defect's structures and on the perfect cell, with the atoms held. Those are the states that were stable in r²SCAN or might become so, and the hybrid hasn't tested any other charge. The valence-band top is the perfect cell's highest level, moved by r²SCAN's step from its k-point to the true top, and the gap of 9.1 eV is DD-RSH-CAM's by our DFT code. DD-RSH-CAM's share of exact exchange falls from 100% at short range to 43% at long range, which is the inverse of the crystal's electronic permittivity, and is half way between at 0.4 Å.", "The study in r²SCAN has these doubts. At a charge of +1, but for the move of the valence-band top to HSE06's, holes are bound hardly more deeply than in the perfect crystal, if at all, and may lie on the host. So that charge isn't counted. Whether a charge more positive than 0 is stable isn't known, since that turns on an energy that this method can't give. The hybrid ran only on its structures, so a level beside a charge of +1 isn't settled here either.", "As the Fermi level rises through the gap, the defect's charge goes from 0 to −1. (0/−1) lies 2.69 eV above the valence-band top and 6.43 eV below the conduction-band bottom. No positive state was found to be stable in the gap.", "Counting from the valence-band top, the study from r²SCAN's energies, in HSE06's gap of 5.3 eV, has (+1/0) at 0.62 eV; (0/−1) at 1.46 eV. That puts (+1/0) 4.68 eV and (0/−1) 3.85 eV below HSE06's conduction-band bottom. Not all of that study's levels are settled.", "At a charge of −1, it has 8 O at 2.09 to 2.50 Å, where In had 8 O at 2.18 to 2.39 Å. At a charge of 0, with one unpaired electron and 73% of the atoms' spin on one O, it has 8 O at 2.09 to 2.52 Å, where In had 8 O at 2.18 to 2.39 Å.", "At a charge of 0, DD-RSH-CAM leaves a force of 7.1 eV/Å, net of any in the perfect cell, on an atom, so that state might gain up to some tenths of an eV by relaxing.", "Not every starting structure settled in the search for a distortion that traps a hole at a charge of −1, so a lower state at a charge of 0 may have been missed.", "The remaining notes are on the crystal's structure and ground state.", "The crystal's relaxation moved far from the starting structure."]}, "run_times": {"this_property": ["Our DFT code, r²SCAN DFPT permittivity and Born charges with their ground state (26 atoms, 3×3×3 k-mesh, further k-points of its own for the field's response): 27 s on 16 vCPUs (Intel Xeon).", "Our DFT code, RPA@r²SCAN dielectric matrix at one q-point with its ground state (26 atoms, 1 k-point, 1,635 empty bands, 150 eV screening cutoff): 25 s on 16 vCPUs (AMD EPYC).", "Our DFT code, DD-RSH-CAM single point (26 atoms, 16 k-points): 2.2 min on 16 vCPUs (Intel Xeon).", "Our DFT code, DD-RSH-CAM's screened stand-in single point with band energies (26 atoms, 16 k-points, bands at 1 k-point): 2.1 min on 16 vCPUs (Intel Xeon).", "Our DFT code, r²SCAN single point (26 atoms, 3×3×3 k-mesh): 17 s on 4 vCPUs (AMD EPYC).", "Our DFT code, HSE06 single point with band energies (26 atoms, 16 k-points, bands at 1 k-point): 93 s on 16 vCPUs (AMD EPYC).", "Our DFT code, r²SCAN single point with band energies (26 atoms, 60 k-points, bands at 4 k-points): 12 s on 16 vCPUs (AMD EPYC).", "Our DFT code, r²SCAN DFPT Γ-point phonons, permittivity and Born charges with their ground state (26 atoms, 3×3×3 k-mesh, further k-points of its own for the field's response): 82 s on 16 vCPUs (AMD EPYC).", "pydefect, finite-size charge corrections, 17 runs: 2 to 3 s each on 4 vCPUs, summing to 40 s.", "Its runs, timed or not, include those on the perfect crystal, and the semilocal search for the defect's structures."]}}